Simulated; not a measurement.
{"formula": "ScFePd4Ga2", "space_group": "P4/mmm", "property": "magnetocrystalline anisotropy and orbital moments", "method": {"name": "r²SCAN with spin–orbit coupling, in the projected form, by second variation, summed by tetrahedra", "program": "dft", "known_error": "On 20 ferromagnetic metals in our tests, given their measured structures and orders, it had the measured easy direction for 16 and the anisotropy constant within a factor of two for 10, but another order can reverse its sign. r²SCAN has no unique form for spins that can tilt. On 60 random magnets with small cells, in the DFT code but with smearing, older PAW data and coarser k-meshes, the spin–orbit part in its multicollinear form, which we trust less, differed from the projected form's by a median of 21%, and had the other sign for 6. In the projected form, second variation came within 10% of self-consistent runs for 56 of the 58 of those that had both."}, "notes": ["The anisotropy is for 0 K, and includes the dipolar energy. We haven't tested the orbital moments against measurements.", "An element's sites are numbered as they come in the structure.", "The remaining notes are on the crystal's structure and ground state.", "r²SCAN puts the magnetic metals Cr, Fe and Co too low in energy beside many of their compounds, so one that has been made can seem unstable, most of all where that element is among its competing phases.", "r²SCAN can give a metal moments that are too large, or that the real one lacks, and can choose the wrong order."], "values": {"anisotropy_constant_MJ_per_m3": -0.26, "anisotropy_energy_meV_per_magnetic_atom": -0.2, "easy_plane_at_right_angles_to": "c", "direction_is_clear_of_the_k_point_error": true, "orbital_moments_μB": {"spins along c": {"Fe": 0.043, "Pd": 0.006, "Ga1": -0.002}, "spins along a": {"Fe": 0.051, "Pd": 0.009, "Ga1": 0.001}}}, "structure": {"cell": {"a": 4.35, "c": 6.342}, "sites": [["Sc", "1a", 0, 0, 0], ["Fe", "1d", 0.5, 0.5, 0.5], ["Pd", "4i", 0, 0.5, 0.2632], ["Ga", "1b", 0, 0, 0.5], ["Ga", "1c", 0.5, 0.5, 0]], "relaxed_in": "r²SCAN", "starting_structure": "a calculated one from the Open Quantum Materials Database"}, "ground_state": {"method": "r²SCAN", "program": "dft", "energy_above_hull_meV_per_atom": 74, "magnetic_order": "antiferromagnetic"}, "notes_on_the_results": {"notes": ["In the calculated order, spins are parallel out to 6.15 Å, and opposed in all of the Fe–Fe pairs at 6.34 Å and in all at 7.69 Å. The real crystal's pattern can be another.", "Spin–orbit coupling is added to the collinear state by second variation. In r²SCAN the spin moments within atomic spheres are Fe ±3.28, Pd ±0.06 μB.", "The spins lie in the plane at right angles to c. Along c they cost 0.196 meV per magnetic atom more, so K = −0.262 MJ/m³, to within about 0.025 from the k-points and how they are summed.", "In meV per magnetic atom, the energy along a less that along c is made of −0.153 from spin–orbit coupling in second variation with smearing, +0.003 from removing the smearing and −0.047 from the dipolar fields between the atoms (without a sample's shape). Half the change in each element's spin–orbit energy is Sc −0.008, Fe −0.096, Pd −0.070, Ga +0.026. That splits what two elements cause together equally between them, and would add up to the first part if second order were exact.", "Orbital moments are means over a site's atoms, projected on orthogonalised (Löwdin) atomic orbitals, in second variation, and positive where parallel to the atom's spin.", "The dipolar part is summed over the spin density of the run without spin–orbit coupling. It leaves out each atom's field on itself, taking an atom to be all the points that lie nearest to it.", "In its projected form, r²SCAN sees the spin density only along the direction that is being tested, so a tilt of the spins away from that direction has no exchange field.", "The finest k-mesh has 1,152 points. The directions' energies are summed on it by tetrahedra, which have no smearing but converge more slowly with the k-mesh. The density, the spin and orbital moments and the elements' shares have a Gaussian smearing of 0.1 eV. The PAW data and the cutoff, of 561 eV, are the defaults of the DFT code."]}, "run_times": {"this_property": ["r²SCAN single point (16 atoms, 144 k-points, spin-polarised): 51 s on 4 vCPUs (Intel Xeon).", "NumPy and SciPy, dipolar sum over the spin density: 17 s on 4 vCPUs (Intel Xeon).", "r²SCAN single point with force-theorem magnetic anisotropy, continued from the converged state (16 atoms, 144 k-points, 1,152-point k-mesh for the non-self-consistent bands, spin-polarised): 8.7 min on 4 vCPUs (Intel Xeon).", "Together these used 39 vCPU-minutes."]}}